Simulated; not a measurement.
{"formula": "BaSeO4", "space_group": "Pnma", "property": "a calculation that gave no result", "of": {"calculation": "band gap's change with temperature"}, "method": {"name": "the non-adiabatic theory of Allen, Heine and Cardona, with r²SCAN's electrons and harmonic phonons from displaced atoms in a supercell", "program": "VASP 6.6.1, and our DFT code for the ground state and the response to a field"}, "notes": ["The remaining notes are on the crystal's structure and ground state.", "The gap in r²SCAN is typically 20 to 30% too narrow, by our tests."], "structure": {"cell": {"a": 9.043, "b": 5.694, "c": 7.383}, "sites": [["Ba", "4c", 0.1819, 0.25, 0.1583], ["Se", "4c", 0.0649, 0.25, 0.6847], ["O", "4c", 0.2022, 0.25, 0.5388], ["O", "4c", 0.4018, 0.25, 0.911], ["O", "8d", 0.0808, 0.0158, 0.8157]], "relaxed_in": "r²SCAN", "starting_structure": "a measured one from the Crystallography Open Database"}, "ground_state": {"method": "r²SCAN", "program": "our DFT code", "energy_above_hull_meV_per_atom": 0, "magnetic_order": "none"}, "notes_on_the_results": {"notes": ["In r²SCAN it has an imaginary phonon, of 1i meV, at Γ, so there are no harmonic vibrations to average over. So soft a mode depends on the functional and the meshes, and needn't mean that the crystal distorts."]}, "run_times": {"this_calculation": ["Our DFT code, r²SCAN single point (24 atoms, 24 k-points): 14 s on 4 vCPUs (AMD EPYC).", "Our DFT code, r²SCAN DFPT permittivity and Born charges with their ground state (24 atoms, 24 k-points, further k-points of its own for the field's response): 22 s on 16 vCPUs (AMD EPYC).", "The learned potential PET-OMAD, relaxation, and quasi-harmonic phonons in supercells (24-atom unit cell): 6.9 min on 4 vCPUs (AMD EPYC).", "The learned potential PET-MAD, relaxation, and quasi-harmonic phonons in supercells (24-atom unit cell): 8.8 min on 4 vCPUs (AMD EPYC)."]}}